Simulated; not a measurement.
{"formula": "AgCuScF6", "space_group": "C2/c", "property": "magnetic ground state among collinear orders", "method": {"name": "r²SCAN+U (U = 3 eV on Cu)", "program": "dft", "known_error": "It can choose the wrong order, or give one to a crystal that really has none, and on three antiferromagnets of divalent Cu in our tests, r²SCAN with a U made the strongest coupling 1.3 to 1.9 times the measured one. Its competing phases and elements may have used any of our builds. Put on one zero, their energies agreed within 0.13 meV per atom in nine of ten, but about one magnetic run in fifty ended in another state."}, "notes": ["The moments are spins alone, and a site's is that within a sphere whose radius is about 0.4 of its atom's shortest bond.", "A label such as F3 counts that element's sites, in the structure's order.", "In our tests on five chlorides and bromides, the gap in r²SCAN with a U was up to 1.5 eV too narrow. We have tested no fluoride, whose gap may be several eV too narrow.", "Where Cu is beyond divalent, the gap and the moments can be false: r²SCAN with a U gave both to LaCuO₃, whose films are paramagnetic metals (Wang et al., arXiv:2504.07369, 2025).", "With a U, an order of the d orbitals can distort a crystal far more than it really does."], "caution": "Some of these results are doubtful; see the notes after them.", "structure": {"cell": {"a": 5.584, "b": 9.162, "c": 10.094, "beta": 91.2}, "sites": [["Ag", "4a", 0, 0, 0], ["Cu", "4e", 0, 0.3329, 0.25], ["Sc", "4e", 0, 0.6706, 0.25], ["F", "8f", 0.128, 0.4924, 0.3548], ["F", "8f", 0.1615, 0.1872, 0.868], ["F", "8f", 0.1825, 0.1864, 0.3473]], "relaxed_in": "r²SCAN+U (U = 3 eV on Cu)", "starting_structure": "a calculated one from the Alexandria database"}, "values": {"magnetic_order": "ferromagnetic", "kind_of_order_is_decided_in_this_method": false, "net_moment_μB_per_formula_unit": 1.0, "magnetisation_T": 0.09, "site_moments_μB": {"Cu": 0.8, "F3": 0.04, "F1": 0.05}, "list_of_orders": [{"order": "spins opposed in none of the Cu–Cu pairs at 5.36 Å, all at 5.91 Å and all at 6.01 Å", "energy_meV_per_magnetic_atom": -0.1}, {"order": "spins opposed in half of the Cu–Cu pairs at 5.36 Å, 3/4 at 5.91 Å and none at 6.01 Å", "energy_meV_per_magnetic_atom": -0.1}, {"order": "spins opposed in half of the Cu–Cu pairs at 5.36 Å, 1/4 at 5.91 Å and half at 6.01 Å", "energy_meV_per_magnetic_atom": -0.1}, {"order": "spins opposed in none of the Cu–Cu pairs at 5.36 Å, half at 5.91 Å and half at 6.01 Å", "energy_meV_per_magnetic_atom": 0.0}, {"order": "spins opposed in all of the Cu–Cu pairs at 5.36 Å, half at 5.91 Å and all at 6.01 Å", "energy_meV_per_magnetic_atom": 0.0}, {"order": "parallel spins", "energy_meV_per_magnetic_atom": 0}]}, "ground_state": {"method": "r²SCAN+U", "program": "dft", "energy_above_hull_meV_per_atom": 56}, "notes_on_the_results": {"notes": ["By their coarse meshes of k-points, the list's energies can be several meV off.", "The lowest orders that were compared lie within 1 meV per magnetic atom of each other, so in this method the crystal would order only below about 10 K, if at all, unless other pairs of spins couple more strongly.", "The crystal's relaxation began in space group P-31c with 18 atoms in the primitive cell, and didn't keep that symmetry.", "The magnetic order is undecided, since the lowest states are too close to rank with confidence. One of them has opposed spins and no net moment, and the values are for another.", "No state is clearly lower than this one, of those found from 11 collinear starts. The list's distances and energies, per Cu, are from rougher runs with fewer k-points, on the structure relaxed from parallel spins. With the full k-points, and relaxed only where that promised a gain, the best other state lies 0.1 meV per Cu lower. That is so slight that parallel spins are shown by convention. The list leaves out further states, from 0.0 up.", "The electrons with a U may settle in several states, and this is the lowest that a search found in this cell. The orbitals with a U have less symmetry than the starting structure, and the atoms were free to follow. A run that starts from free atoms' orbitals, with high parallel spins, ends instead in a metal. That lies 53 meV per atom above the lowest state that a search of the orbitals finds, with both on a starting guess that a learned potential had relaxed and DFT hadn't."]}}